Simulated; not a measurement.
{"formula": "Hf2NbFe", "space_group": "P4/mmm", "property": "optical response and colour of a metal", "method": {"name": "r²SCAN", "program": "dft", "known_error": "In our tests on 21 metals, its reflectance near 633 nm missed the measured one by 4 percentage points in the median, but by 19 to 28 in copper, TiN and AuAl₂, and in an earlier test by 38 in VN."}, "notes": ["The spectrum is that of independent particles, without local fields or spin–orbit coupling. The free electrons' damping isn't calculated, but taken as 0.1 eV. The transitions between bands are smeared by 0.1 eV, and their lifetimes, which would smooth peaks and dips, are left out.", "A reflectance is a flat surface's at normal incidence, and the colour is that of its mirror reflection in daylight. They and ε are means over polarisations. The film is free-standing and has that mean ε, and the sunlight is AM1.5G. The sphere is far smaller than the wavelength, and a value for a range is a mean over photon energy.", "These are the figures of the magnetic order that is given, and can change much with that order. The plasma energy and colour can be far off if the moments are false.", "The lowest plasmon is taken as the first energy at which ε₁ rises through zero with an ε₂ under 2, or under 5 if that zero is sharp. The strongest peak of energy loss can lie far higher. Over 8 eV ε₁ often grazes zero, so the plasmon can be many eV wide, and another zero could have counted. Its energy hasn't been tested against measurement.", "The remaining notes are on the crystal's structure and ground state.", "r²SCAN puts the magnetic metals Cr, Fe and Co too low in energy beside many of their compounds, so one that has been made can seem unstable, most of all where that element is among its competing phases.", "r²SCAN can give a metal moments that are too large, or that the real one lacks, and can choose the wrong order."], "values": {"unscreened_plasma_energy_of_free_electrons_eV": 4.94, "least_unscreened_plasma_energy_over_polarisations_eV": 3.75, "polarisation_of_plasmon_and_onset": "across c", "lowest_plasmon_eV": 18.75, "interband_onset_eV": null, "reflectance_percent": {"450 nm": 48, "550 nm": 55, "633 nm": 60, "650 nm": 61}, "permittivity_at_633_nm": {"ε1": -5.2, "ε2": 19}, "interband_ε2": {"0.5 eV": 57, "0.75 eV": 53, "1 eV": 45, "1.25 eV": 42, "1.5 eV": 31, "2 eV": 19, "3 eV": 17, "5 eV": 12}, "plasmonic_quality_−ε1/ε2_at_633_nm": 0.27, "colour_CIELAB": {"L*": 79, "a*": 2, "b*": 7, "C*": 7}, "sunlight_absorbed_by_an_opaque_piece_percent": 38, "daylight_through_a_10_nm_film_percent": 25, "width_of_hyperbolic_range_eV": 0.0, "absorption_of_a_small_sphere_in_water_um2_per_um3": {"400 to 700 nm": 15, "700 to 1350 nm": 4.0}, "mean_interband_ε2_from_800_to_2500_nm": 45}, "structure": {"cell": {"a": 3.166, "c": 7.132}, "sites": [["Hf", "2g", 0, 0, 0.284], ["Nb", "1c", 0.5, 0.5, 0], ["Fe", "1d", 0.5, 0.5, 0.5]], "relaxed_in": "r²SCAN", "starting_structure": "a calculated one from the Alexandria database"}, "ground_state": {"method": "r²SCAN", "program": "dft", "energy_above_hull_meV_per_atom": 98, "magnetic_order": "ferromagnetic"}, "notes_on_the_results": {"notes": ["The free electrons' plasma energy is 4.94 eV (5.4 across c and 3.8 along c). The plasmon is given for light polarised across c, where the crystal conducts best. That polarisation's ε₁ first rises through zero at 2.62 eV, but with an ε₂ of 13 that is too damped to count as a plasmon. The lowest zero that is sharp, or has little loss, is the plasmon at 18.75 eV.", "For light polarised across c, the ε₂ of the transitions between bands is already over 1 at 0.3 eV, the lowest energy that is looked at, so no onset is given. A clear window, in which it stays under 1 just above the plasmon, is looked for only where the plasmon lies under 5 eV.", "At 633 nm, by axis, ε is −9.7 + 19i across c and 3.6 + 20i along c. Depending on the polarisation, it reflects 64% across c and 51% along c, a contrast of 14 points by the unrounded values.", "The absorption of a small sphere of it in water has no strong, clear peak between 0.5 and 5 eV, but rises to 45 μm² per μm³ by 5 eV. The sphere's plasmon needs ε₁ near −3.5 and a small ε₂.", "From 1.86 eV to 2.62 eV, ε₁ is negative for one polarisation and positive for another, and that is the widest of several such stretches. But to count as hyperbolic it has to be larger in size than ε₂ in both, and no such range is 0.05 eV wide. Within that stretch it comes nearest at 2.23 eV, where ε is −5.9 + 15i across c and 5.8 + 22i along c."]}, "run_times": {"this_property": ["r²SCAN single point with independent-particle optics (4 atoms, 3,600 k-points, 1,800-point k-mesh for the optics, 84 bands, k·p interpolation between the k-points, spin-polarised): 2.3 min on 4 vCPUs (AMD EPYC)."]}}